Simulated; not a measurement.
{"formula": "BiMg2ScO6", "space_group": "R3", "property": "spin–orbit splittings at the band edges", "method": {"name": "r²SCAN with spin–orbit coupling", "program": "dft", "known_error": "In our tests on 11 semiconductors with no atom heavier than tellurium, r²SCAN's split-off energies were typically 5% under the measured ones (in Carrier and Wei, arXiv:cond-mat/0403409), while its gaps are usually too narrow, and its spin splittings have had only one test against measurement (Sakano et al., arXiv:1205.3005)."}, "notes": ["The bands, and so the gap, were made self-consistent with spin–orbit coupling, with no atom moved.", "Coordinates of k are in the reciprocal axes of the conventional cell.", "The remaining notes are on the crystal's structure and ground state.", "The gap in r²SCAN is typically 20 to 30% too narrow, by our tests."], "structure": {"cell": {"a": 5.294, "c": 14.24}, "sites": [["Bi", "3a", 0, 0, 0], ["Mg", "3a", 0, 0, 0.2075], ["Mg", "3a", 0, 0, 0.7069], ["Sc", "3a", 0, 0, 0.4955], ["O", "9b", 0.034, 0.6692, 0.7683], ["O", "9b", 0.0336, 0.3659, 0.2687]], "relaxed_in": "r²SCAN", "starting_structure": "a calculated one from the Alexandria database"}, "values": {"r²SCAN_gap_without_the_coupling_eV": 2.58, "r²SCAN_gap_with_the_coupling_eV": 2.6, "valence_top_at": "near k = (0.11, 0.21, 0.05)", "conduction_bottom_at": "Γ", "valence_spin_splitting_meV": 9, "conduction_spin_splitting_meV": 0, "conduction_spin_splitting_coefficient_α_eV_Å": "under 0.05"}, "ground_state": {"method": "r²SCAN", "program": "dft", "energy_above_hull_meV_per_atom": 5, "magnetic_order": "none"}, "notes_on_the_results": {"notes": ["Without the coupling, neither edge is a threefold level that lies clear of the other bands, so no split-off energy is given.", "Spins at the valence edge: the band's two branches lie 8.5 meV apart. The edge is a valley away from the k-points at which time reversal makes them meet, so it has no linear coefficient. Of such points the band comes nearest to the edge at Γ, 75 meV lower, near which its branches part by 2αk, with α of 0.17 eV Å along [0 0 1] and next to nothing across it.", "Spins at the conduction edge: the band's two branches lie within 1 meV of each other. Near Γ they have no splitting that is linear in k, or one with a coefficient under 0.05 eV Å. The fit gives about 0.021, which is too small to be resolved here."]}, "run_times": {"this_property": ["r²SCAN+SOC single point with band energies (10 atoms, 98 k-points, with a search for the band edges over many further k-points): 19 s on 16 vCPUs (AMD EPYC)."]}}